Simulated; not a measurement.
{"formula": "KAlMo2O8", "space_group": "P-3m1", "property": "infrared spectrum", "method": {"name": "r²SCAN, from the harmonic vibrations at Γ and the Born charges", "program": "dft", "known_error": "In our tests of r²SCAN on 200 measured infrared and Raman lines of 41 crystals, half of the frequencies were within 1.6% and nine in ten within 7%, soft ones worst, but no intensity was compared with a measurement."}, "notes": ["By symmetry, the optical modes are 4A1g + 5Eg, seen in Raman spectra alone; 5A2u + 6Eu, seen in infrared spectra alone; and A1u + A2g, seen in neither.", "Only a few kinds of bond are examined in naming a mode's motion, so it may also stretch others.", "The lines are at their harmonic, transverse frequencies. Stability away from Γ wasn't calculated. Intensities are areas, averaged over directions and for a mole of the formula as it's written. A relative one has the largest as 100, and is null where symmetry forbids the line. Brackets give the direction of the field that is absorbed. Only the main shares of the kinetic energy are given.", "The remaining notes are on the crystal's structure and ground state.", "In a wide-gap oxide of Ti, V, Nb, Ta, Mo or W, the gap in r²SCAN is typically 0 to 15% below the measured edge of absorption, by our tests."], "caution": "Some of these results are doubtful; see the notes after them.", "values": {"infrared_active_lines": 11, "strongest_line_cm-1": 873, "its_intensity_km_per_mol": 4270, "total_intensity_km_per_mol": 9232, "highest_polar_longitudinal_frequency_cm-1": 1011, "lines": [{"frequency_cm-1": 28, "symmetry": "A2g", "relative_intensity": null, "raman_active": false, "kinetic_energy": "O 100%"}, {"frequency_cm-1": 67, "symmetry": "Eg", "relative_intensity": null, "raman_active": true, "kinetic_energy": "O 72%, Mo 28%"}, {"frequency_cm-1": 86, "symmetry": "Eu (⊥ c)", "relative_intensity": 1, "raman_active": false, "kinetic_energy": "K 81%"}, {"frequency_cm-1": 164, "symmetry": "Eg", "relative_intensity": null, "raman_active": true, "kinetic_energy": "O 70%, Mo 30%"}, {"frequency_cm-1": 166, "symmetry": "A2u (∥ c)", "relative_intensity": 1, "raman_active": false, "kinetic_energy": "K 88%"}, {"frequency_cm-1": 167, "symmetry": "A1g", "relative_intensity": null, "raman_active": true, "kinetic_energy": "Mo 78%, O 22%"}, {"frequency_cm-1": 168, "symmetry": "Eu (⊥ c)", "relative_intensity": 0, "raman_active": false, "kinetic_energy": "O 89%"}, {"frequency_cm-1": 178, "symmetry": "A1u", "relative_intensity": null, "raman_active": false, "kinetic_energy": "O 100%"}, {"frequency_cm-1": 308, "symmetry": "Eu (⊥ c)", "relative_intensity": 2, "raman_active": false, "kinetic_energy": "O 88%"}, {"frequency_cm-1": 309, "symmetry": "A2u (∥ c)", "relative_intensity": 0, "raman_active": false, "kinetic_energy": "O 58%, Mo 24%, Al 18%"}, {"frequency_cm-1": 351, "symmetry": "Eu (⊥ c)", "relative_intensity": 39, "raman_active": false, "kinetic_energy": "O 66%, Al 25%"}, {"frequency_cm-1": 356, "symmetry": "Eg", "relative_intensity": null, "raman_active": true, "kinetic_energy": "O 77%, Mo 23%"}, {"frequency_cm-1": 376, "symmetry": "Eg", "relative_intensity": null, "raman_active": true, "kinetic_energy": "O 99%"}, {"frequency_cm-1": 401, "symmetry": "A1g", "relative_intensity": null, "raman_active": true, "kinetic_energy": "O 97%"}, {"frequency_cm-1": 428, "symmetry": "Eu (⊥ c)", "relative_intensity": 16, "raman_active": false, "kinetic_energy": "Al 56%, O 27%, Mo 17%"}, {"frequency_cm-1": 482, "symmetry": "A2u (∥ c)", "relative_intensity": 19, "raman_active": false, "kinetic_energy": "Al 73%, O 26%"}, {"frequency_cm-1": 813, "symmetry": "Eg", "relative_intensity": null, "raman_active": true, "kinetic_energy": "O 81%, Mo 19%", "motion": "stretches Mo–O"}, {"frequency_cm-1": 873, "symmetry": "Eu (⊥ c)", "relative_intensity": 100, "raman_active": false, "kinetic_energy": "O 83%, Mo 17%", "motion": "stretches Mo–O"}, {"frequency_cm-1": 906, "symmetry": "A2u (∥ c)", "relative_intensity": 34, "raman_active": false, "kinetic_energy": "O 82%, Mo 18%", "motion": "stretches Mo–O"}, {"frequency_cm-1": 951, "symmetry": "A1g", "relative_intensity": null, "raman_active": true, "kinetic_energy": "O 83%, Mo 17%", "motion": "stretches Mo–O"}, {"frequency_cm-1": 995, "symmetry": "A2u (∥ c)", "relative_intensity": 2, "raman_active": false, "kinetic_energy": "O 97%", "motion": "stretches Mo–O"}, {"frequency_cm-1": 1016, "symmetry": "A1g", "relative_intensity": null, "raman_active": true, "kinetic_energy": "O 98%", "motion": "stretches Mo–O"}]}, "structure": {"cell": {"a": 5.554, "c": 7.024}, "sites": [["K", "1a", 0, 0, 0], ["Al", "1b", 0, 0, 0.5], ["Mo", "2d", "1/3", "2/3", 0.2618], ["O", "2d", "1/3", "2/3", 0.0166], ["O", "6i", 0.158, 0.842, 0.341]], "relaxed_in": "r²SCAN", "starting_structure": "a calculated one from the Materials Project"}, "measured": ["The measured highest Raman-active phonon that isn't an LO mode is 1003 cm⁻¹, at room temperature, by Raman spectroscopy, on a polycrystal (Wang et al., Materials, 2017).", "A measured frequency includes anharmonicity, which a harmonic one leaves out, and a mode that the measurement doesn't see can lie higher."], "ground_state": {"method": "r²SCAN", "program": "dft", "energy_above_hull_meV_per_atom": 0, "magnetic_order": "none"}, "notes_on_the_results": {"notes": ["The Born charges, as means over directions and each element's atoms, are 1.20 for K, 4.53 for Al, 3.77 for Mo and −1.66 for O. A line's dipole needn't follow from the mean Born charges, since their principal values run from −3.54 to −0.64 for O.", "The lowest vibration at Γ, at 28 cm⁻¹, is too near zero to tell whether the crystal would distort."]}, "run_times": {"this_property": ["r²SCAN DFPT Γ-point phonons, permittivity and Born charges with their ground state (12 atoms, 4×4×4 k-mesh, further k-points of its own for the field's response): 23 s on 16 vCPUs (AMD EPYC)."]}}